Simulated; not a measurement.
{"formula": "Ba2IrZn2", "space_group": "C2/m", "property": "optical response and colour of a metal", "method": {"name": "r²SCAN", "program": "dft", "known_error": "In our tests on 21 metals, its reflectance near 633 nm missed the measured one by 4 percentage points in the median, but by 19 to 28 in copper, TiN and AuAl₂, and in an earlier test by 38 in VN."}, "notes": ["The spectrum is that of independent particles, without local fields or spin–orbit coupling. The free electrons' damping isn't calculated, but taken as 0.1 eV. The transitions between bands are smeared by 0.1 eV, and their lifetimes, which would smooth peaks and dips, are left out.", "A reflectance is a flat surface's at normal incidence, and the colour is that of its mirror reflection in daylight. They and ε are means over polarisations. The film is free-standing and has that mean ε, and the sunlight is AM1.5G. The sphere is far smaller than the wavelength, and a value for a range is a mean over photon energy.", "The lowest plasmon is taken as the first energy at which ε₁ rises through zero with an ε₂ under 2, or under 5 if that zero is sharp. The strongest peak of energy loss can lie far higher. Over 8 eV ε₁ often grazes zero, so the plasmon can be many eV wide, and another zero could have counted. Its energy hasn't been tested against measurement."], "structure": {"cell": {"a": 12.259, "b": 4.289, "c": 12.332, "beta": 114}, "sites": [["Ba", "4i", 0.0889, 0, 0.383], ["Ba", "4i", 0.2974, 0, 0.8743], ["Ir", "4i", 0.4298, 0, 0.189], ["Zn", "4i", 0.034, 0, 0.903], ["Zn", "4i", 0.3683, 0, 0.3556]], "relaxed_in": "r²SCAN", "starting_structure": "a calculated one from the Alexandria database"}, "values": {"unscreened_plasma_energy_of_free_electrons_eV": 2.49, "least_unscreened_plasma_energy_over_polarisations_eV": 2.24, "polarisation_of_plasmon_and_onset": "in the direction in which the crystal conducts best", "lowest_plasmon_eV": 10.55, "interband_onset_eV": null, "reflectance_percent": {"450 nm": 49, "550 nm": 50, "633 nm": 47, "650 nm": 47}, "permittivity_at_633_nm": {"ε1": 1.2, "ε2": 15}, "interband_ε2": {"0.5 eV": 42, "0.75 eV": 34, "1 eV": 22, "1.25 eV": 18, "1.5 eV": 18, "2 eV": 15, "3 eV": 9.4, "5 eV": 3.3}, "colour_CIELAB": {"L*": 75, "a*": -1, "b*": 0, "C*": 1}, "sunlight_absorbed_by_an_opaque_piece_percent": 49, "daylight_through_a_10_nm_film_percent": 30, "width_of_hyperbolic_range_eV": 0.0, "absorption_of_a_small_sphere_in_water_um2_per_um3": {"400 to 700 nm": 19, "700 to 1350 nm": 7.5}, "mean_interband_ε2_from_800_to_2500_nm": 26}, "ground_state": {"method": "r²SCAN", "program": "dft", "energy_above_hull_meV_per_atom": 61, "magnetic_order": "none"}, "notes_on_the_results": {"notes": ["The free electrons' plasma energy is 2.49 eV (2.7 nearly perpendicular to the bc plane, 2.5 at 5° from c and 2.2 along b). The plasmon is given for light polarised in the direction in which the crystal conducts best. That polarisation's ε₁ first rises through zero at 1.17 eV, but with an ε₂ of 11 that is too damped to count as a plasmon. The lowest zero that is sharp, or has little loss, is the plasmon at 10.55 eV.", "For light polarised in the direction in which the crystal conducts best, the ε₂ of the transitions between bands is already over 1 at 0.3 eV, the lowest energy that is looked at, so no onset is given. A clear window, in which it stays under 1 just above the plasmon, is looked for only where the plasmon lies under 5 eV.", "At 633 nm, by axis, ε is −1.9 + 16i at 16° from c, −0.13 + 18i along b and 5.6 + 11i at 40° from a. Depending on the polarisation, the reflectance runs from 38 to 52%, a contrast of 15 points by the unrounded values.", "Between 0.5 and 5 eV, a small sphere of it in water absorbs with its most prominent peak at 4.44 eV, where its cross-section for each volume is 105 μm² per μm³ and ε is −2.7 + 3.0i for the polarisation that absorbs most. The sphere's plasmon needs ε₁ near −3.5 and a small ε₂.", "From 0.37 eV to 3.38 eV, ε₁ is negative for one polarisation and positive for another, and that is the widest of several such stretches. But to count as hyperbolic it has to be larger in size than ε₂ in both, and no such range is 0.05 eV wide. Within that stretch it comes nearest at 2.56 eV, where ε is −5.0 + 13i along b and 2.0 + 9.4i at 37° from a."]}, "run_times": {"this_property": ["r²SCAN single point with independent-particle optics (10 atoms, 240 k-points, 173 bands, k·p interpolation between the k-points): 75 s on 16 vCPUs (AMD EPYC)."]}}